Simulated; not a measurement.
{"formula": "CuAlSeS", "space_group": "I2_12_12_1", "property": "point defect", "of": {"defect": "S on Se's site"}, "method": {"name": "r²SCAN supercell at one k-point, searched from several starting structures in PBEsol, corrected for its size, and set against HSE06's band edges", "program": "VASP 6.6.1, with our DFT code for the band edges and the permittivity, and pydefect 0.10.1 for the correction"}, "notes": ["Charges from +2 to −2 were calculated, in a supercell of 48 atoms whose images lie 10.2 Å apart. There, at one mean-value k-point, away from Γ, VASP relaxed 17 defect structures with PBEsol, and then, with r²SCAN, the best at each charge that the defect held. A relaxation stops, often at its first step in the second functional, once it is predicted to gain under 4 meV more in the first or 8 meV in the second, and that gain is counted. One that runs out of steps may have up to 50 meV left. The size correction (after Kumagai and Oba) uses a static permittivity of 8.3 to 8.6 by axis.", "An electron that might trap itself beside it wasn't sought. Only the nearest neighbours are listed, so longer bonds may be left out. HSE06 often makes so wide a gap too narrow, by a few tenths of an eV or, in the widest, by over 2 eV, so levels may lie further from one edge or both than is given, and one just inside the true gap may be missed. The edges' error also passes into the formation energies of charged states, and of those with a shallow or localised carrier.", "The remaining notes are on the crystal's structure and ground state.", "r²SCAN puts Cu's and Ag's filled d levels too high, so such a compound's gap is typically 0.6 to 1.1 eV too narrow, and can close."], "caution": "Some of these results are doubtful; see the notes after them.", "structure": {"cell": {"a": 5.447, "b": 5.436, "c": 10.765}, "sites": [["Cu", "4c", 0, 0.25, 0.1395], ["Al", "4c", 0, 0.25, 0.6297], ["Se", "4b", 0.25, 0.4978, 0], ["S", "4a", 0.2614, 0, 0.25]], "relaxed_in": "r²SCAN", "starting_structure": "a calculated one from the Materials Project"}, "values": {"host_band_gap_eV": 2.62, "stable_charges": [0], "transition_levels": [], "formation_energy_with_fermi_level_at_valence_band_top_eV": {"0": 0.02, "-1": 3.12, "-2": 5.45}, "formation_energy_with_fermi_level_in_mid_gap_eV": 0.02, "growth_for_these_energies": {"favours_the_defect": "most", "chemical_potentials_from_elements_at_0_K_eV": {"S": -0.43, "Se": 0.0}, "in_equilibrium_with": ["the phases into which the crystal would decompose, in its place", "solid CuAlS₂ from the Materials Project", "solid CuAlSe₂ from the Materials Project"]}}, "ground_state": {"method": "r²SCAN", "program": "our DFT code", "energy_above_hull_meV_per_atom": 9, "magnetic_order": "none"}, "notes_on_the_results": {"notes": ["Aligned by the mean electrostatic potential, HSE06's valence-band top lies 0.76 eV below r²SCAN's, and its conduction-band bottom 0.04 eV above r²SCAN's, whose gap is 1.83 eV with the supercell's settings. Unless it is said below, a deep level stays put while those edges move, so its depth changes by that edge's shift.", "The defect is neutral at every Fermi level, with no level in the gap. No negative state was found to be stable in the gap (though the crossing (0/−2) lies only 0.09 eV inside the conduction band).", "At a charge of 0, it has 2 Al at 2.28 Å and 2 Cu at 2.31 Å, where Se had 2 Al at 2.38 Å and 2 Cu at 2.43 Å.", "At a charge of −2 it or the atoms near it can rearrange, but the best such structure that was found misses being stable by 0.18 eV where it comes nearest: it has 2 Al at 2.22 to 2.34 Å and 2 Cu at 2.29 to 2.32 Å, where Se had 2 Al at 2.38 Å and 2 Cu at 2.43 Å, and 2 Cu atoms have moved 1.0 Å off their sites.", "These energies put the crystal 9 meV per atom above its competing phases of other formulas, which is within the functional's error, so it is taken as level with them, which narrows the chemical potentials' range or fixes them.", "At a charge of −2 at least one starting structure didn't settle, or rearranged the whole cell, and is left out."], "on_the_method": {"known_error": "This sort of defect wasn't checked systematically, but donors' levels deeper than 0.1 eV were 0.4 eV from measured ones on average, and anion vacancies' 0.6 eV; formation energies were 0.5 eV off for Schottky and Frenkel pairs, nearly all in halides, and a like calculation of neutral oxygen vacancies was 0.8 eV off."}}, "run_times": {"this_property": ["Our DFT code, r²SCAN single point (8 atoms, 72 k-points): 6 s on 4 vCPUs (AMD EPYC 9R45).", "Our DFT code, HSE06 single point with band energies (8 atoms, 75 k-points, bands at 3 k-points): 55 s on 16 vCPUs (AMD EPYC).", "Our DFT code, r²SCAN single point with band energies (8 atoms, 128 k-points, bands at 4 k-points): 11 s on 4 vCPUs (AMD EPYC).", "Our DFT code, r²SCAN DFPT Γ-point phonons, permittivity and Born charges with their ground state (8 atoms, 96 k-points, further k-points of its own for the field's response): 32 s on 16 vCPUs (AMD EPYC).", "pydefect, finite-size charge corrections, 15 runs: 2 s each on 4 vCPUs (AMD EPYC), summing to 30 s.", "Its runs, timed or not, include those on the perfect crystal, and any on an element, but not those behind its hull of competing phases."]}}